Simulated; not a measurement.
{"material": "amorphous Si₉₃Mg₇ oxynitride with 40% N", "family": "silicate glasses and oxynitrides", "design": {"base": "Si", "second": "Mg", "second_percent": 7, "third": null, "third_percent": 0, "fourth": null, "fourth_percent": 0, "nitrogen": 40}, "nominal_atomic_percent": {"Mg": 2.68, "N": 24.66, "O": 37.0, "Si": 35.65}, "method": "One cell of this glass, which learned potentials quenched from the melt and DFT then relaxed. One cell's values scatter about the glass's. Springs kept the hot anions from pairing. So fast a quench leaves more disorder than a real glass has, and the composition may really crystallise or unmix. VASP then calculated the cells in r²SCAN+rVV10 at one k-point, without spin. A cell counts as relaxed if no force is over 0.15 eV/Å. A learned potential proposes how the ions follow a strain or a field, and directions in which it slides are pinned. That can leave one cell's modulus a fifth too high. The moduli are Voigt's averages, an upper bound. Neighbours are counted within 1.32 times the cation's usual distance to its three nearest anions, and their means are over the cations. The mean bond length averages each kind of bond's median. The formation energy is from the elements' crystals and molecules, whose runs had their own cutoff and k-meshes, with no correction. The electrons' responses are plain r²SCAN's. The spectrum is of independent electrons on a finer mesh, with the empty bands raised by HSE06's shift. Tauc's line is fitted where α is 30,000 to 200,000 per cm, and no gap is given where it ends well below the cells' lowest transitions. The index is at 633 nm, from ε∞ in a finite field, with that spectrum's dispersion.", "check_against_measurements": {"summary": "Against measurements on dense films and bulk glasses of oxides and oxynitrides, this method's mean error, and its root-mean-square error in a change, were: density 1% low and 5% (45 cases); Young's modulus 18% low and 21% (29 cases); index 1% high and 3% (34 cases); dielectric constant κ 3% low and 37% (76 cases); Tauc gap 13% low and 23% (31 cases, and 1 with no value). Over amorphous materials of all sorts, they were 1% high and 2% for 50 bond lengths, and 1% high and 13% for 53 coordination numbers. No formation energy or thermal conductivity was compared.", "properties": {"density": {"bar": "met", "least_change_taken_as_resolved": "12%"}, "Young's modulus": {"bar": "missed, with an error in a change of 21% (23% among films), against a bar of 11% and 64% for predicting no change", "least_change_taken_as_resolved": "26%"}, "refractive index": {"bar": "missed, with an error in a change of 4.1% among films, against a bar of 3.5% and 19% for predicting no change", "least_change_taken_as_resolved": "7%"}, "dielectric constant κ": {"bar": "missed, with an error in a change of 37% (45% among films), against a bar of 15% and 90% for predicting no change", "least_change_taken_as_resolved": "57%"}, "Tauc gap": {"bar": "missed, with an error in a change of 23%, against a bar of 9% and 39% for predicting no change", "least_change_taken_as_resolved": "26%"}, "mean bond length": {"bar": "missed, with an error in a change of 2.7% among films, against a bar of 2% and 22% for predicting no change", "least_change_taken_as_resolved": "4%"}, "mean coordination number": {"bar": "missed, with an error in a change of 13% (15% among films), against a bar of 10% and 69% for predicting no change", "least_change_taken_as_resolved": "17%"}}}, "atoms_in_the_cell": {"Mg": 3, "N": 24, "O": 37, "Si": 35}, "density_g_per_cm3": 2.712, "youngs_modulus_gpa": 129.324, "mean_coordination": 4.026, "mean_bond_length_angstrom": 1.717, "formation_energy_ev_per_atom": -2.082, "static_dielectric_constant": 5.898, "refractive_index": 1.721, "tauc_gap_ev": 5.217, "bulk_modulus_gpa": 85.744, "shear_modulus_gpa": 51.787, "electronic_dielectric_constant": 2.904, "hse06_gap_between_levels_at_gamma_ev": 4.728, "failures": [], "structure_from_the_learned_potential": {"cubic_cell_side_angstrom": 10.704, "positions_angstrom": {"Mg": [[6.409, 7.442, 9.281], [7.597, 7.589, 6.325], [7.901, 2.298, 7.386]], "N": [[7.725, 1.417, 5.607], [3.546, 8.838, 5.715], [1.508, 4.712, 6.68], [1.157, 10.0, 6.9], [1.508, 9.882, 9.893], [2.487, 1.699, 10.699], [9.732, 7.484, 3.539], [1.013, 2.093, 5.759], [3.517, 0.75, 6.388], [9.58, 3.532, 7.265], [3.372, 9.81, 0.928], [10.57, 5.616, 8.717], [5.971, 7.365, 5.044], [9.198, 7.998, 1.07], [4.748, 7.402, 10.652], [1.021, 9.184, 2.153], [7.537, 9.478, 6.847], [3.714, 6.137, 6.287], [10.058, 8.405, 8.951], [2.946, 5.943, 9.026], [9.805, 2.937, 4.322], [1.358, 7.254, 5.251], [7.404, 9.185, 9.678], [10.356, 2.364, 9.702]], "O": [[10.34, 0.111, 4.38], [4.661, 1.454, 1.5], [5.696, 5.452, 3.066], [8.024, 1.784, 0.134], [3.174, 3.36, 2.117], [5.341, 5.045, 8.44], [1.952, 7.539, 0.141], [8.368, 1.161, 2.99], [6.818, 3.009, 8.805], [3.654, 0.042, 3.614], [2.671, 5.168, 4.01], [7.982, 6.738, 8.222], [0.815, 4.582, 2.366], [7.159, 3.431, 3.834], [1.7, 7.87, 7.791], [5.617, 9.778, 1.796], [4.445, 7.74, 2.66], [9.631, 10.435, 10.68], [8.527, 0.694, 8.52], [0.808, 2.0, 2.862], [6.061, 0.54, 7.913], [3.974, 0.042, 9.03], [4.603, 3.476, 10.479], [1.63, 3.875, 9.335], [10.419, 5.17, 4.987], [6.867, 3.855, 1.234], [8.669, 4.345, 10.027], [7.004, 7.621, 2.539], [7.948, 9.673, 4.309], [9.607, 7.195, 6.394], [3.017, 5.641, 1.243], [4.356, 2.569, 8.089], [8.314, 5.461, 2.558], [5.666, 10.455, 5.106], [5.118, 7.476, 7.683], [1.742, 1.48, 8.248], [9.422, 3.314, 1.602]], "Si": [[0.256, 1.591, 4.36], [2.895, 0.101, 10.194], [2.267, 5.737, 5.5], [0.862, 9.133, 8.488], [10.428, 6.802, 4.975], [1.798, 0.929, 6.745], [8.978, 8.95, 10.29], [4.509, 0.984, 7.806], [5.353, 3.496, 9.008], [8.176, 2.239, 4.244], [5.743, 7.063, 3.414], [1.339, 2.318, 9.56], [8.217, 3.332, 0.515], [8.508, 7.051, 2.368], [2.437, 4.756, 2.454], [10.178, 8.753, 2.356], [4.732, 8.504, 1.213], [1.508, 5.193, 8.362], [10.546, 3.338, 2.708], [9.04, 10.427, 3.4], [7.337, 10.202, 8.316], [9.2, 1.118, 9.963], [4.092, 10.392, 5.17], [3.729, 2.597, 0.816], [6.965, 4.542, 2.693], [1.923, 8.535, 6.272], [0.027, 3.793, 6.025], [1.751, 9.02, 0.727], [4.652, 7.562, 6.017], [9.791, 3.999, 8.883], [9.584, 6.933, 8.123], [4.205, 6.057, 7.911], [7.238, 10.493, 5.55], [4.326, 0.03, 2.138], [3.231, 6.572, 10.621]]}}, "structure_relaxed_by_dft": {"cubic_cell_side_angstrom": 10.67, "positions_angstrom": {"Mg": [[6.389, 7.419, 9.339], [7.501, 7.371, 6.471], [8.008, 2.165, 7.23]], "N": [[7.979, 1.096, 5.317], [3.523, 8.823, 5.699], [1.601, 4.686, 6.783], [1.122, 9.995, 6.854], [1.51, 9.909, 9.84], [2.526, 1.709, 10.636], [9.751, 7.335, 3.568], [0.947, 2.137, 5.667], [3.475, 0.787, 6.307], [9.586, 3.495, 7.245], [3.379, 9.831, 0.912], [10.556, 5.578, 8.769], [5.967, 7.365, 5.06], [9.17, 7.918, 1.145], [4.773, 7.413, 0.013], [0.977, 9.222, 2.135], [7.496, 9.309, 6.887], [3.734, 6.137, 6.306], [10.021, 8.39, 8.974], [2.978, 5.976, 9.058], [9.649, 2.895, 4.043], [1.356, 7.19, 5.276], [7.361, 9.179, 9.718], [10.31, 2.377, 9.699]], "O": [[10.402, 0.131, 4.148], [4.71, 1.509, 1.484], [5.539, 5.463, 3.082], [7.914, 1.821, 0.078], [3.193, 3.393, 2.051], [5.379, 5.058, 8.417], [1.961, 7.568, 0.188], [8.193, 1.062, 2.831], [6.836, 2.96, 8.53], [3.617, 0.088, 3.57], [2.649, 5.083, 4.048], [7.966, 6.675, 8.32], [0.799, 4.666, 2.307], [6.906, 3.346, 3.801], [1.683, 7.871, 7.798], [5.623, 9.792, 1.829], [4.366, 7.797, 2.719], [9.579, 10.429, 0.036], [8.517, 0.649, 8.48], [0.866, 2.115, 2.738], [6.065, 0.526, 7.734], [4.001, 0.055, 8.947], [4.692, 3.44, 10.371], [1.687, 3.887, 9.437], [10.505, 5.023, 5.032], [6.79, 3.926, 1.218], [8.512, 4.352, 9.897], [6.904, 7.608, 2.531], [7.998, 9.421, 4.3], [9.548, 7.052, 6.428], [3.041, 5.711, 1.323], [4.343, 2.585, 7.988], [8.17, 5.441, 2.74], [5.629, 10.408, 5.031], [5.142, 7.488, 7.692], [1.695, 1.564, 8.168], [9.364, 3.43, 1.461]], "Si": [[0.252, 1.696, 4.203], [2.926, 0.134, 10.118], [2.302, 5.691, 5.537], [0.832, 9.142, 8.462], [10.423, 6.659, 5.059], [1.755, 0.966, 6.682], [8.943, 8.951, 10.301], [4.497, 1.003, 7.706], [5.399, 3.476, 8.873], [8.067, 2.263, 4.01], [5.645, 7.071, 3.446], [1.336, 2.331, 9.546], [8.107, 3.375, 0.45], [8.393, 7.026, 2.463], [2.438, 4.758, 2.464], [10.436, 8.208, 2.278], [4.73, 8.518, 1.259], [1.55, 5.188, 8.459], [10.482, 3.404, 2.569], [8.803, 0.083, 3.986], [7.296, 10.139, 8.316], [9.146, 1.132, 9.948], [4.031, 10.367, 5.116], [3.769, 2.626, 0.756], [6.795, 4.546, 2.704], [1.906, 8.51, 6.27], [0.193, 3.783, 6.176], [1.761, 9.073, 0.701], [4.642, 7.567, 6.037], [9.727, 3.983, 8.862], [9.568, 6.883, 8.191], [4.222, 6.062, 7.929], [7.129, 10.19, 5.549], [4.334, 0.095, 2.112], [3.259, 6.597, 10.647]]}}, "run_times": ["melt and quench on the learned potential PET-MAD-S 1.6 (with VASP's single points, to correct its pressure), 6 runs (97 to 104 atoms): 5,068 to 9,355 s each on 4 vCPUs (AMD EPYC).", "r²SCAN+rVV10 relaxation in VASP, 6 runs (97 to 104 atoms): 272 to 1,177 s each on 16 vCPUs (AMD EPYC, Intel Xeon).", "r²SCAN response to a field in VASP, 4 runs (97 to 104 atoms): 1,063 to 1,757 s each on 16 vCPUs (AMD EPYC, Intel Xeon).", "r²SCAN+rVV10 force constants in VASP, 4 runs (97 to 104 atoms): 483 to 791 s each on 16 vCPUs (AMD EPYC, Intel Xeon).", "r²SCAN+rVV10 elastic constants in VASP, 6 runs (97 to 104 atoms): 592 to 1,017 s each on 16 vCPUs (AMD EPYC, Intel Xeon).", "HSE06 levels in VASP, 4 runs (97 to 104 atoms): 102 to 147 s each on 16 vCPUs (AMD EPYC, Intel Xeon).", "r²SCAN optical spectrum in VASP, 4 runs (97 to 104 atoms): 336 to 569 s each on 16 vCPUs (AMD EPYC, Intel Xeon)."]}